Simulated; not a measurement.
{"formula": "KCePdSe3", "space_group": "P2_1/m", "property": "Bader charges", "method": {"name": "r²SCAN+rVV10, with Bader's analysis of the density", "program": "our DFT code", "known_error": "In our tests on over 100 crystals, our DFT code's and VASP's mean charges of an element differed by 0.01 e in the median, and by about 0.3 e at most, in perchlorates, where our DFT code's match a calculation with all the electrons."}, "notes": ["Sites are numbered by element in the order of the structure's list, and are given only where an element's atoms differ by 0.05 e or more.", "A Bader charge is not an oxidation state: in a salt it's usually smaller, and in an alloy it also counts how the atoms share the space.", "Our own script averages the atoms' charges, and gives any maximum of the density on a bond between two like atoms of a non-metal or metalloid to those atoms.", "Electrons between the atoms, as in an electride, count as an atom's unless the density has a maximum there.", "The remaining notes are on the crystal's structure and ground state.", "r²SCAN leaves the 4f electron of trivalent Ce at the Fermi level, which can make an insulator a metal. A partly filled 4f shell has several states in r²SCAN, and a calculation can end in one that is up to 0.1 eV per atom above the lowest."], "values": {"mean_charges_e": {"K": 0.82, "Ce": 1.82, "Pd": 0.02, "Se": -0.88}, "charges_of_unlike_sites_e": {"Se1": -0.99, "Se2": -1.11, "Se3": -0.55}, "mean_basin_volumes_Å3": {"K": 21.1, "Ce": 19.5, "Pd": 19.6, "Se": 34.5}}, "structure": {"cell": {"a": 8.736, "b": 4.23, "c": 9.443, "beta": 106.29}, "sites": [["K", "2e", 0.2025, 0.25, 0.2417], ["Ce", "2e", 0.6888, 0.25, 0.1584], ["Pd", "2e", 0.0904, 0.25, 0.5773], ["Se", "2e", 0.1068, 0.25, 0.8663], ["Se", "2e", 0.5406, 0.25, 0.84], ["Se", "2e", 0.786, 0.25, 0.4724]], "relaxed_in": "r²SCAN+rVV10", "starting_structure": "a calculated one from the Alexandria database"}, "ground_state": {"method": "r²SCAN+rVV10", "program": "our DFT code", "energy_above_hull_meV_per_atom": 100, "magnetic_order": "none"}, "notes_on_the_results": {"notes": ["The basins leave out 2% of the cell, where the density is under 0.001 electrons per bohr³."]}, "run_times": {"this_property": ["Our DFT code, r²SCAN+rVV10 single point with Bader charges (12 atoms, 294 k-points): 83 s on 16 vCPUs (Intel Xeon)."]}}